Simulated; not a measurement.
{"formula": "Tl3Y3NpSe8", "space_group": "R-3m", "property": "band gap", "method": {"name": "HSE06, without phonons or spin–orbit coupling", "program": "dft", "known_error": "We have no test on such magnets, and in our tests on four magnetic dioxides of actinides HSE06 missed the measured gap by 0.3 eV on average."}, "notes": ["Whether the gap is direct is judged in the zone of the magnetic cell, which is twice as large as the crystal's primitive cell and folds its bands.", "Spin–orbit coupling, which is left out, splits a partly filled f shell, and may change this gap markedly.", "The remaining notes are on the crystal's structure and ground state.", "A partly filled 5f shell has several states in r²SCAN, and a calculation can end in one that is up to 0.1 eV per atom above the lowest, with another gap and another ranking of the magnetic orders.", "The ground state's moments on neptunium are the spins alone, without the orbital moments that spin–orbit coupling brings. The real moments on neptunium, and their order, may be quite different, or they may vanish.", "r²SCAN puts the filled 5f levels of neptunium too high and the empty ones too low, so the real gap may be much wider than r²SCAN's.", "r²SCAN+rVV10 can choose the wrong magnetic order, or give one to a crystal that really has none."], "caution": "The crystal's structure or ground state is in some doubt; see the notes after the results.", "structure": {"cell": {"a": 8.257, "c": 23.115}, "sites": [["Tl", "9d", 0.5, 0, 0.5], ["Y", "9e", 0.5, 0, 0], ["Np", "3a", 0, 0, 0], ["Se", "6c", 0, 0, 0.2648], ["Se", "18h", 0.165, 0.835, 0.0681]], "relaxed_in": "r²SCAN+rVV10", "starting_structure": "a calculated one from the Alexandria database"}, "values": {"band_gap_eV": 1.32, "gap_type": "indirect", "least_direct_gap_eV": 1.48, "band_gap_with_spin_orbit_eV": null}, "ground_state": {"method": "r²SCAN+rVV10", "program": "dft", "energy_above_hull_meV_per_atom": 22, "band_gap_eV": 0.7, "band_gap_with_spin_orbit_eV": 0.64, "magnetic_order": "antiferromagnetic", "kind_of_order_is_decided_in_this_method": false}, "notes_on_the_results": {"notes": ["HSE06 with spin–orbit coupling isn't set up here for magnets. The change that the coupling makes in r²SCAN+rVV10 would leave a gap of 1.26 eV, but what it does to this partly filled shell there needn't hold in HSE06.", "The remaining notes are on the crystal's structure and ground state.", "The magnetic order is undecided, since the states that were compared may fill their orbitals differently.", "The ground state's band edges weren't searched for again with spin–orbit coupling, so its gap with that may be too wide."]}, "run_times": {"this_property": ["HSE06 single point with band energies, 2 runs (30 atoms, 9 k-points, bands at 6 k-points, spin-polarised): 19 min each on 32 vCPUs (Intel Xeon).", "PBEsol+U single point, 2 runs (30 atoms, 3 k-points, spin-polarised): 65 s to 3.8 min each on 4 vCPUs (Intel Xeon).", "PBEsol+U search for the lowest filling of the orbitals (30 atoms, 3 k-points, spin-polarised, light settings): 5.2 min on 4 vCPUs (Intel Xeon).", "Together these used 21 vCPU-hours."]}}